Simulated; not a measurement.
{"property": "XPS core-level shifts at a defect", "host": "β-Ga₂O₃", "formula": "Ga2O3", "space_group": "C2/m", "defect": "In on a site of Ga next to an interstitial O", "symbol": "In_Ga–O_i(-2)", "charge": -2, "series": ["Core-level shifts of In in β-Ga₂O₃", "Core-level shifts of the host's atoms around a guest on a site of Ga next to an interstitial O in β-Ga₂O₃"], "method": "Every value is calculated by DFT, and not measured, in the plane-wave PAW program VASP 6.6.1. The cell has 170 sites, on a lattice from r²SCAN in our DFT code, with one mean-value k-point, a cutoff of 410 eV, a finer grid for the density than usual and the PAW files Ga_d_GW, In_d and O. The start is the lowest state of this charge in an earlier search of many sites, shapes and spins, in r²SCAN and HSE06. Its relaxation is in the meta-GGA r²SCAN, as a closed shell. That state's bonds, charges and core levels are used to choose at most three atoms, within 5.5 Å of the defect. On that structure, r²SCAN, the screened hybrid HSE06 and the GGA PBEsol give each one's binding energy as the difference of two total energies (ΔSCF), without and with a whole core hole. Its electron leaves the cell, the valence electrons relax, and the atoms and the other core electrons are held. The hole has no spin, and there is no spin–orbit coupling. Such an energy holds a constant of the PAW file, so only its shift is given, from a reference in the same supercell. Our own code aligns each cell with the perfect one by its far atoms' core levels, and takes out the potential of a charged defect's images, as Kumagai and Oba's point charges (Phys. Rev. B 89, 195205) in the crystal's calculated static permittivity. Bader charges are from critic2, with the smooth valence density summed in the whole density's basins, so they can differ from all-electron ones. The warm-ups start from neutral atoms' density, which in a charged cell draws a harmless warning from VASP's mixer (BRMIX).", "definitions": "A positive shift is to a higher binding energy. It's that between two peaks of one sample, with one Fermi level, in the limit of few defects. A defect that moves the Fermi level also moves all the peaks together, which isn't counted. A charged defect's own potential is counted, with no screening by free carriers or by a nearby defect of the other sign. The initial-state part is from the Kohn–Sham core level in the ground state, and the screening part is the rest, which is negative where the electrons screen the hole better than at the reference. The final state is the one that an SCF with a closed shell reached, and there are no satellites, widths or intensities. Few atoms lie beside a dilute defect, so a shift doesn't show that its peak could be seen. A small v is a vacancy.", "lab_check": "This method missed its lab check, whose mark was a mean miss of 25%. On 36 shifts of a host's atom with one or two known bonds changed, r²SCAN's mean miss was 0.63 eV, or 56% of the measured shifts' mean size (59% in HSE06 and 52% in PBEsol). Of the 34 that were measured at 0.3 eV or more, it gave 33 the right sign and 1 almost no shift, but it gave the smaller shift of Si–H in silicon the wrong sign. All are lines of O, C, Si, Ge or As, so no metal's line was checked, and none was measured at a lone defect in a bulk crystal. They are of the same bond at a surface, at an interface or in a film, where its strain, screening and charge differ. Our shift was too large in 13 of the 14 where our defect was charged (mostly O–H), and too small in 15 of the 22 where it was neutral. On 6 shifts between two forms of a guest, mostly in heavily doped or implanted samples, r²SCAN's mean miss was 2.55 eV (89%), with every sign right. Most of that miss is from two shifts in SiO₂ between forms of opposite charge, which it made about 2.5 times too large.", "known_error": "In our tests in r²SCAN, a cell about twice as large moved 35 shifts at 16 charged defects by a mean 0.02 eV (1.5% of their mean size) and at most 0.08, and 12 shifts at 6 neutral ones by a mean 0.04 eV (6%) and at most 0.15, at a deep defect in silicon. A cutoff of 600 eV with harder PAW files for the light elements moved 20 shifts by a mean 0.01 eV (0.7%). Like atoms' core levels in the perfect cells differ by up to 0.04 eV, and mostly by under 0.01, so a shift of under 0.1 eV means little. Searching 61 defects again, with three times the random moves, found a lower state at 7 of their 183 stable charges (4%).", "lines": [{"line": "In 3d", "atom": "In2", "which": "the defect's own In", "neighbours_in_r²SCAN": "7 O at 2.12 to 2.28 Å", "Bader_charge_in_r²SCAN_e": 1.98, "against": "the line of In_Ga(0) in the same crystal", "shift_eV": {"r²SCAN": -0.85, "HSE06": -0.88, "PBEsol": -0.87}, "agreement_between_methods": "The three methods agree on the sign. They span 0.03 eV, or 3% of their mean size.", "parts_in_r²SCAN_eV": {"initial_state": -0.81, "screening": -0.04}, "alignment_and_images_included_in_r²SCAN_eV": -0.52, "reference_sites_in_r²SCAN": [{"neighbours": "6 O at 2.07 to 2.20 Å", "Bader_charge_e": 1.97}]}, {"line": "O 1s", "atom": "O1", "which": "part of the defect itself, on no site of O's own or sharing one", "neighbours_in_r²SCAN": "2 Ga at 1.93 to 1.95 Å, 1 In at 2.16 Å and 2 O at 2.40 to 2.46 Å", "Bader_charge_in_r²SCAN_e": -1.32, "against": "the mean line of O's sites in the perfect crystal", "shift_eV": {"r²SCAN": -2.41, "HSE06": -2.44, "PBEsol": -2.31}, "agreement_between_methods": "The three methods agree on the sign. They span 0.13 eV, or 5% of their mean size.", "parts_in_r²SCAN_eV": {"initial_state": -2.16, "screening": -0.25}, "alignment_and_images_included_in_r²SCAN_eV": -0.45, "reference_sites_in_r²SCAN": [{"share": 0.33, "neighbours": "4 Ga at 1.87 to 2.08 Å", "Bader_charge_e": -1.31, "shift_from_the_mean_eV": 0.1}, {"share": 0.33, "neighbours": "3 Ga at 1.84 to 1.94 Å", "Bader_charge_e": -1.3, "shift_from_the_mean_eV": 0.12}, {"share": 0.33, "neighbours": "3 Ga at 1.84 to 1.94 Å", "Bader_charge_e": -1.3, "shift_from_the_mean_eV": -0.22}]}, {"line": "Ga 2p", "atom": "Ga6", "which": "the Ga whose bonds the defect changes most, or one of several such, which is on or near a site of its own, 1.9 Å from the nearest part of the defect", "neighbours_in_r²SCAN": "5 O at 1.88 to 1.94 Å", "Bader_charge_in_r²SCAN_e": 1.95, "against": "the line of Ga on the same kind of site in the perfect crystal", "shift_eV": {"r²SCAN": -1.13, "HSE06": -1.14, "PBEsol": -1.11}, "shift_from_the_mean_line_of_all_its_sites_eV": {"r²SCAN": -1.09, "HSE06": -1.1, "PBEsol": -1.05}, "agreement_between_methods": "The three methods agree on the sign. They span 0.03 eV, or 3% of their mean size.", "parts_in_r²SCAN_eV": {"initial_state": -1.12, "screening": -0.01}, "alignment_and_images_included_in_r²SCAN_eV": -0.43, "reference_sites_in_r²SCAN": [{"is_this_atom's": true, "share": 0.5, "neighbours": "4 O at 1.84 to 1.87 Å", "Bader_charge_e": 1.91, "shift_from_the_mean_eV": 0.04}, {"share": 0.5, "neighbours": "6 O at 1.94 to 2.08 Å", "Bader_charge_e": 2.0, "shift_from_the_mean_eV": -0.04}]}], "structure_in_r²SCAN": {"shape": "One O lies between the sites, with 2 Ga at 1.93 to 1.95 Å, 1 In at 2.16 Å and 2 O at 2.40 to 2.46 Å. One In lies on a 6-fold site of Ga, with 7 O at 2.12 to 2.28 Å. One O lies between the sites, with 3 Ga at 1.88 to 2.02 Å, 1 In at 2.17 Å and 2 O at 2.35 to 2.40 Å. A 3-fold site of O is empty, 1.33 Å from the O, 1.86 Å from the In and 1.11 Å from the O. The empty site of O is of kind 3 of 3, which has 3 Ga at 1.84 to 1.94 Å in the perfect crystal. The site of Ga that holds In is of kind 2 of 2, which has 6 O at 1.94 to 2.07 Å in the perfect crystal.", "largest_force_eV_per_Å": 0.03, "triplet_above_the_closed_shell_at_this_structure_and_k_point_eV": 2.9, "nearest_and_most_shifted_atoms": {"columns": "atom, x, y and z (Å from the defect's middle), Bader charge (e), and initial-state shift (eV; Ga 2p, In 3d and O 1s) from its own site in the perfect crystal, or for one of the defect's own atoms from its reference", "rows": ["O1 1.161 0.210 -0.556 -1.32 -2.16", "In2 -0.249 1.018 0.874 +1.98 -0.81", "O3 -0.988 -0.761 -0.123 -1.30 -1.63", "Ga4 -0.200 -0.424 -1.798 +1.95 -0.95", "Ga5 -0.462 -2.112 1.078 +1.98 -0.64", "Ga6 2.759 0.964 0.210 +1.95 -1.12", "Ga7 -2.950 -0.552 0.325 +1.94 -0.96", "O8 -2.356 1.157 0.754 -1.30 -1.22", "O9 0.145 2.801 -0.254 -1.31 -0.84", "O10 1.714 1.087 1.835 -1.31 -1.09", "O11 -0.457 -0.573 2.479 -1.32 -0.73", "O12 -0.427 2.686 2.412 -1.31 -0.71", "O13 -2.425 -2.223 1.026 -1.30 -1.25", "O14 3.185 1.124 -1.610 -1.29 -1.14", "O15 -1.281 -1.948 -2.384 -1.30 -0.93", "O16 2.497 -2.028 -1.470 -1.30 -0.60"]}, "references": {"In_Ga(0)": "One In lies on a 6-fold site of Ga, with 6 O at 2.07 to 2.20 Å. The site of Ga that holds In is of kind 2 of 2, which has 6 O at 1.94 to 2.07 Å in the perfect crystal."}, "primitive_cell_Å": ["0.0000 3.0398 0.0000", "-1.3888 0.0000 5.6410", "6.1283 -1.5199 0.0022"], "supercell_matrix": [[-2, -2, -1], [-4, 1, 0], [1, -1, -2]], "nearest_image_Å": 12.6}, "run_times": ["r²SCAN relaxation in VASP, with core levels and a triplet's single point, 2 runs (170 to 171 atoms): 1,558 to 2,157 s each on 16 vCPUs (AMD EPYC, Intel Xeon).", "r²SCAN relaxation of the perfect cell in VASP, with core levels (170 atoms): 1,010 s on 16 vCPUs (AMD EPYC).", "r²SCAN single point in VASP, and its Bader charges in critic2, 3 runs (170 to 171 atoms): 436 to 680 s each on 16 vCPUs (AMD EPYC).", "r²SCAN single points without a core hole and with each, in VASP, from a semilocal warm-up, 4 runs (170 to 171 atoms): 1,236 to 2,378 s each on 16 vCPUs (AMD EPYC, Intel Xeon).", "HSE06 single point without a core hole, in VASP, from a semilocal warm-up, 3 runs (170 to 171 atoms): 2,408 to 2,979 s each on 16 vCPUs (AMD EPYC, Intel Xeon).", "HSE06 single point with a core hole, in VASP, from a semilocal warm-up, 9 runs (170 to 171 atoms): 2,048 to 4,143 s each on 16 vCPUs (AMD EPYC, Intel Xeon).", "PBEsol single points without a core hole and with each, in VASP, from a semilocal warm-up, 4 runs (170 to 171 atoms): 679 to 1,145 s each on 16 vCPUs (AMD EPYC).", "PBEsol single point without a core hole, in VASP, from a semilocal warm-up (170 atoms): 371 s on 16 vCPUs (AMD EPYC)."]}